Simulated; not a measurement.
{"formula": "SrLa2ThN4", "space_group": "Fmm2", "property": "Bader charges", "method": {"name": "r²SCAN, with Bader's analysis of the density", "program": "our DFT code", "known_error": "In our tests on over 100 crystals, our DFT code's and VASP's mean charges of an element differed by 0.01 e in the median, and by about 0.3 e at most, in perchlorates, where our DFT code's match a calculation with all the electrons."}, "notes": ["A Bader charge is not an oxidation state: in a salt it's usually smaller, and in an alloy it also counts how the atoms share the space.", "Our own script averages the atoms' charges, and gives any maximum of the density on a bond between two like atoms of a non-metal or metalloid to those atoms.", "The values leave out spin–orbit coupling.", "The remaining notes are on the crystal's structure and ground state.", "With spin–orbit coupling a gap in r²SCAN is usually too narrow, so it needn't be nearer the real one than the gap without."], "structure": {"cell": {"a": 7.476, "b": 10.611, "c": 7.463}, "sites": [["Sr", "4a", 0, 0, 0], ["La", "8b", 0.25, 0.25, 0.2467], ["Th", "4a", 0, 0, 0.4914], ["N", "8c", 0, 0.2265, 0.5168], ["N", "8d", 0.2364, 0, 0.2706]], "relaxed_in": "r²SCAN", "starting_structure": "a calculated one, made by putting other elements into a structure from the Materials Project or the Crystallography Open Database and relaxing it with the learned potential PET-OMat"}, "values": {"mean_charges_e": {"Sr": 1.43, "La": 1.82, "Th": 2.29, "N": -1.84}, "mean_basin_volumes_Å3": {"Sr": 17.2, "La": 20.2, "Th": 20.1, "N": 17.6}}, "ground_state": {"method": "r²SCAN", "program": "our DFT code", "energy_above_hull_meV_per_atom": 22, "magnetic_order": "none"}, "notes_on_the_results": {"notes": ["The remaining notes are on the crystal's structure and ground state.", "At its size, the gap in r²SCAN is typically 20 to 40% too narrow, by our tests, and can be under half the real one."]}, "run_times": {"this_property": ["Our DFT code, r²SCAN single point with Bader charges (8 atoms, 245 k-points): 18 s on 4 vCPUs (Intel Xeon)."]}}